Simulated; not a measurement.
{"formula": "NaPuSiS4", "space_group": "P-1", "property": "relaxed structure and formation energy", "method": {"name": "r²SCAN", "program": "dft", "known_error": "On compounds of Pa to Cm in our tests, with or without rVV10, it missed over 50 measured formation enthalpies by 0.07 to 0.08 eV per atom and 147 volumes by 2.2% on average."}, "notes": ["A learned potential took the relaxation's first steps, and DFT finished it. No distortion of lower symmetry was looked for, except any that an order of spins or orbitals brings, so the crystal may be unstable against one.", "The values with spin–orbit coupling rest on a further run, with no atom moved and the spins started along c. All the others leave it out. With Pa to Cm we haven't tested the coupling's effect on the formation energy against measurement, and it can differ much between functionals and between programs.", "The hull is built from a list of measured and predicted phases of these elements, in the same method. Most of those were relaxed by a learned potential and then loosely by DFT, which in a few left the potential's cell as it was.", "In our tests the cohesive energies of Th to Cm missed by up to 1 eV per atom.", "The density takes Pu's mass number as 244.", "A label such as S1 counts that element's sites, in the structure's order.", "Our list of phases has no other structure of this formula, so none was compared.", "A partly filled 5f shell has several states in r²SCAN, and a calculation can end in one that is up to 0.1 eV per atom above the lowest, with another gap and another ranking of the magnetic orders. An order of the 5f electrons can distort a crystal far more here than it really does: in our tests it strained a cubic one by 3.5%.", "The moments on plutonium are the spins alone, without the orbital moment, which opposes the spin and is usually as large or larger. The real moments on plutonium, and their order, may be quite different, or they may vanish. With five 5f electrons plutonium's real moment is about 1 μB at most, and with six it is zero, so a larger spin here doesn't mean a larger real moment.", "Plutonium has no stable isotope, so this crystal is radioactive.", "With spin–orbit coupling a gap in r²SCAN is usually too narrow, so it needn't be nearer the real one than the gap without.", "r²SCAN can choose the wrong magnetic order, or give one to a crystal that really has none."], "caution": "Some of these results are doubtful; see the notes after them.", "values": {"formation_energy_eV_per_atom": -1.466, "energy_above_hull_meV_per_atom": 0, "cohesive_energy_eV_per_atom": 4.44, "band_gap_eV": 0.83, "gap_is_direct": true, "least_direct_gap_eV": 0.83, "density_g_per_cm3": 4.26, "volume_Å3_per_atom": 23.58, "magnetic_order": "ferromagnetic", "kind_of_order_is_decided_in_this_method": false, "net_moment_μB_per_formula_unit": 5.0, "formation_energy_with_spin_orbit_eV_per_atom": -1.451, "band_gap_with_spin_orbit_eV": 0.65, "dimensions_of_bonding": 3, "is_polar": false, "nearest_neighbours_Å": {"Si–S": 2.09, "Pu–S": 2.79, "Na–S": 2.92}, "neighbours": {"Na": "7 S at 2.92 to 3.52 Å [1 more S at 4.08 Å]", "Pu": "7 S at 2.79 to 2.99 Å", "Si": "4 S at 2.09 to 2.14 Å [SiS₄ tetrahedron, angles 102 to 114°]", "S1": "1 Si at 2.09 Å, 1 Pu at 2.79 Å and 2 Na at 2.92 and 3.01 Å", "S2": "1 Si at 2.14 Å, 2 Pu at 2.85 and 2.99 Å and 1 Na at 3.03 Å", "S3": "1 Si at 2.13 Å, 2 Pu at 2.92 and 2.98 Å and 2 Na at 2.92 and 3.03 Å", "S4": "1 Si at 2.12 Å, 2 Pu at 2.86 and 2.93 Å and 2 Na at 3.20 and 3.52 Å"}, "shortest_distances_of_other_pairs_Å": {"Pu–Si": 3.42, "Na–Si": 3.55, "Na–Pu": 3.98}, "lowest_mixture_of_other_formulas": [{"formula": "Na2Si2S5", "space_group": "Cmcm", "share_of_atoms": 0.551, "formation_energy_eV_per_atom": -1.066, "structure_is_from": "the Materials Project"}, {"formula": "NaPu5S8", "space_group": "I-4", "share_of_atoms": 0.286, "formation_energy_eV_per_atom": -2.113, "structure_is_by_analogy": true}, {"formula": "Pu2SiS5", "space_group": "P2_1/c", "share_of_atoms": 0.163, "formation_energy_eV_per_atom": -1.651, "structure_is_by_analogy": true}], "energy_above_that_mixture_meV_per_atom": -6}, "structure": {"cell": {"a": 6.508, "b": 6.747, "c": 7.936, "alpha": 87.45, "beta": 72.05, "gamma": 84.84}, "sites": [["Na", "2i", 0.2314, 0.1984, 0.0582], ["Pu", "2i", 0.2719, 0.2907, 0.55], ["Si", "2i", 0.2747, 0.7562, 0.3086], ["S", "2i", 0.0694, 0.7916, 0.1496], ["S", "2i", 0.0901, 0.7149, 0.5799], ["S", "2i", 0.4755, 0.996, 0.2778], ["S", "2i", 0.4923, 0.4921, 0.7556]], "relaxed_in": "r²SCAN", "before_relaxation": {"source": "a calculated one from the Alexandria database", "space_group": "P2_1/m", "cell": {"a": 6.479, "b": 6.523, "c": 8.016, "beta": 105.6}, "sites": [["Na", "2e", 0.2459, 0.25, 0.4379], ["Pu", "2e", 0.2725, 0.25, 0.9435], ["Si", "2e", 0.7315, 0.25, 0.8105], ["S", "2e", 0.9082, 0.25, 0.0765], ["S", "2e", 0.9321, 0.25, 0.6432], ["S", "4f", 0.4874, 0.002, 0.2343]]}}, "notes_on_the_results": {"notes": ["One compound that might be among its lowest competing phases, Pu₄Si₃S₁₂ (structure by analogy, space group R3c, with 38 atoms in its primitive cell), went uncalculated, so the energy above the hull may be too low.", "The crystal's relaxation began in space group P2_1/m with 14 atoms in the primitive cell, and didn't keep that symmetry.", "Through its 7 S, Na shares faces with 2 Pu, edges with 3 Na and 2 Si, and corners with 6 Pu and 3 Si. Through its 7 S, Pu shares faces with 2 Na, edges with 3 Pu and 3 Si, and corners with 6 Na and 1 Si. Through its 4 S, Si shares edges with 2 Na and 3 Pu, and corners with 3 Na and 1 Pu.", "The formation energy is relative to bcc Na, distorted δ-Pu (not its usual form, antiferromagnetic in r²SCAN, unlike the real metal), diamond Si and orthorhombic S₈.", "The magnetic order is undecided, since an order that lay near or below parallel spins in rougher runs has no final run on this structure.", "The band gap is direct, at Γ. Both edges of the gap belong to the majority spin. The conduction bands are as low at the zone-boundary point k = (0, 0, 0.5), to within 0.01 eV. r²SCAN puts the filled 5f levels of plutonium too high and the empty ones too low, so the real gap may be much wider than r²SCAN's. Here k is in the reciprocal axes of the conventional cell."]}, "run_times": {"relaxation_and_ground_state": ["The learned potential PET-OMat, first guess at the structure, which DFT may not use (14 atoms): 10 s on 4 vCPUs (AMD EPYC).", "r²SCAN single point, 5 runs (14 atoms, spin-polarised): from 38 s (40 k-points, light settings) to 55 s (30 k-points) on 4 vCPUs (Intel Xeon), summing to 3.7 min.", "r²SCAN single point, 25 runs (spin-polarised): from 14 s (28 atoms, 24 k-points, light settings) to 3.5 min (28 atoms, 72 k-points) on 16 vCPUs, summing to 23 min.", "r²SCAN relaxation, 5 runs (spin-polarised): from 3.7 min (14 atoms, 60 k-points, 8 steps) to 39 min (28 atoms, 36 k-points, 20 steps) on 16 vCPUs (Intel Xeon), summing to 76 min.", "r²SCAN single point with band energies, 3 runs (14 atoms, spin-polarised): from 91 s (120 k-points, bands at 14 k-points) to 3.0 min (120 k-points, bands at 196 k-points) on 16 vCPUs (Intel Xeon), summing to 6.5 min.", "r²SCAN+SOC single point with band energies, 2 runs (14 atoms, 48 k-points): 3.7 min (bands at 18 k-points) and 18 min (with a search for the band edges over many further k-points) on 16 vCPUs.", "Together these used 34 vCPU-hours."]}}